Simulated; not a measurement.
{"formula": "La2MnAgAs2O2", "space_group": "P-4m2", "property": "vacancy", "of": {"defect": "As vacancy", "charge": 0}, "method": {"name": "r²SCAN supercell, relaxed in a fixed cell", "program": "dft", "known_error": "In 25 pure metals the vacancy's energy was 0.3 eV from the measured one on average and up to 1.1 eV off; no alloy or metallic compound was checked, and of magnetic compounds only two oxides, whose O vacancies were 0.3 and 0.9 eV too high."}, "notes": ["It is in a ferromagnetic supercell of 48 atoms that repeats every 9.3 Å.", "In the compound the chemical potential of As is at most its element's, and wherever it is lower, the vacancy costs less by as much.", "The remaining notes are on the crystal's structure and ground state.", "r²SCAN can give a metal moments that are too large, or that the real one lacks, and can choose the wrong order."], "values": {"formation_energy_with_its_atom_put_in_its_element_eV": 1.48, "the_same_with_no_atom_moved_eV": 1.95, "element_as": "black As (space group Cmce, not its usual form)", "change_of_net_moment_muB": 1.0}, "structure": {"cell": {"a": 4.142, "c": 9.135}, "sites": [["La", "2g", 0, 0.5, 0.3696], ["Mn", "1a", 0, 0, 0], ["Ag", "1b", 0.5, 0.5, 0], ["As", "2g", 0, 0.5, 0.8268], ["O", "1c", 0.5, 0.5, 0.5], ["O", "1d", 0, 0, 0.5]], "relaxed_in": "r²SCAN", "starting_structure": "a calculated one from the Open Quantum Materials Database"}, "ground_state": {"method": "r²SCAN", "program": "dft", "energy_above_hull_meV_per_atom": 36, "magnetic_order": "ferromagnetic"}, "notes_on_the_results": {"notes": ["Relaxing moves the nearest atoms: 2 Mn by 0.21 Å outwards; 2 Ag by 0.55 Å inwards. The only distance that shortens by 0.4 Å or more, to under 3.6 Å, is Ag–Ag, from 4.14 to 3.13 Å.", "A learned potential (PET-OMat) gave DFT its first guess. It also pushed the atoms around this vacancy to look for other minima, and the lowest that it reached in that way led DFT to the same energy as another starting structure. From the undistorted crystal, DFT reached the same energy."]}, "run_times": {"this_property": ["The learned potential PET-OMat, relaxations of a supercell with a vacancy (47 atoms, 1 defect position): 24 s on 16 vCPUs (AMD EPYC).", "r²SCAN relaxation in a fixed cell, 4 runs (18 k-points, spin-polarised): from 1.7 min (48 atoms, 4 steps) to 2.4 min (47 atoms, 6 steps) on 16 vCPUs (AMD EPYC), summing to 8.3 min.", "r²SCAN single point, 4 runs (spin-polarised): from 68 s (8 atoms, 1,008 k-points) to 8.0 min (47 atoms, 168 k-points) on 16 vCPUs (AMD EPYC), summing to 11 min.", "r²SCAN single point (8 atoms, 108 k-points, spin-polarised): 36 s on 4 vCPUs (Intel Xeon).", "Together these used 5.4 vCPU-hours.", "Its runs, timed or not, include those on the perfect crystal, but not any shared ones behind its element's energy."]}}